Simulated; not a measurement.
{"material": "Sb(0001) on KCl(110) (rock salt structure)", "family": "metal films on oxides and halides", "design": {"metal": "Sb(0001)", "substrate": "KCl(110)"}, "interface": "Sb(0001) on KCl(110) (rock salt structure)", "metal_structure": "α-arsenic", "model": "A clean film on a clean face, at 0 K. It is strained to a common cell with at least six of its atoms to a layer, and never to a smaller one or a multiple of that, even where the two lattices match, so it usually meets the face at many different sites. The work of adhesion is the work to part them, or twice the metal's surface energy if that is less. The contact angle follows from it by the Young–Dupré equation.", "method": "r²SCAN+rVV10 with PAW, in the DFT code. The learned potential PET-MAD searched for the face's reconstruction and the film's placing, and DFT relaxed the lowest that it found, with the ceramic's lower half held and the film's outer layers rigid. There is no dipole correction. The metal's surface energy is for the film's own strain, by r²SCAN+rVV10, with its own PAW datasets and a smooth cutoff centred on 300 eV. The crystal was strained in the plane as the film is, and its planes' spacing was relaxed. A slab of eight such planes, with one cell in the plane and so no room to reconstruct, was relaxed along its normal, and counted from that crystal. Left free, its planes had moved sideways by under 0.5 Å. With no strain that method gives 0.29 J/m², against 0.30 at 450 eV in the DFT code. Each material's crystal and the ceramic's surface energy were calculated once beforehand, and aren't among this design's timed runs. The crystals are from the DFT code, and a surface energy whose method isn't given above is from the DFT code.", "check_against_measurements": {"summary": "The work of adhesion was compared with published wetting, mostly read at second hand (Harding 1970, Ogino 1973, Li 1992, Gladkikh 2015, and others). Nearly all is of liquid drops, whose works were divided by 0.78, the median ratio of the liquids' measured tensions to the calculated surface energies. On 46 pairs, changes were 0.73 J/m² off, against 0.84 for predicting none, but changes of substrate alone were no better than predicting none, and Fe, Co and Ni on silica came out about 1 J/m² too low. So the least change is supported only for a change of metal. A single contact angle, fitted to all pairs, does better, at 0.60. Pairs that reacted in the laboratory were left out, though some are allowed here, such as Ti on MgO. The angle was not scored, and the height and the barrier are unchecked. Three pairs that were found later, on Y₂O₃ and BaTiO₃, were missed by 0.4 to 0.6 J/m², and leave those figures nearly as they are. Only 16 of the listed crystals were compared, so the rest are unchecked, as are films of Sb, Bi and compounds.", "properties": {"work of adhesion": {"bar": "missed, with an error in a change of 0.73 J/m² where at most 0.45 was allowed, and 73% of signs right where 80% were needed", "least_change_taken_as_resolved": "0.8 J/m²"}}, "failed": {"a work of adhesion's change between two substrates": "an error in a change of 0.68 J/m², against a bar of 0.45 and 0.60 for predicting no change"}}, "caution": "Some of these results are doubtful; see the notes after them.", "work_of_adhesion_J_per_m2": 0.19, "work_to_part_J_per_m2": 0.19, "work_to_part_before_sides_relax_J_per_m2": 0.2, "work_to_part_by_PET_MAD_J_per_m2": 0.11, "given_back_as_sides_relax_J_per_m2": {"film": 0.0, "ceramic": 0.0}, "contact_angle_degrees": 116, "metal_surface_energy_J_per_m2": 0.34, "ceramic_surface_energy_mean_of_both_faces_J_per_m2": 0.36, "first_layer_above_highest_ceramic_atom_angstrom": 3.22, "first_layer_to_nearest_ceramic_atom": {"Sb–K": {"least_angstrom": 3.56, "mean_angstrom": 3.93, "film_atoms": 8, "film_atoms_near_the_least": 5, "near_means_within_angstrom": 0.35}, "Sb–Cl": {"least_angstrom": 3.46, "mean_angstrom": 3.88, "film_atoms": 8, "film_atoms_near_the_least": 5, "near_means_within_angstrom": 0.35}}, "in_the_top_angstrom_of_a_cell_of_the_bare_face": "1 Cl and 1 K", "area_angstrom2": 137.5, "film_principal_strains": [0.0398, 0.0188], "angle_as_laid_between_film_shortest_in_plane_bond_and_face_shortest_repeat_degrees": 0.0, "k_mesh": [6, 1, 1], "electron_barrier_with_HSE06_edges_eV": 3.59, "ceramic_HSE06_gap_on_its_mesh_eV": 6.6, "barrier_range_over_the_middle_atoms_eV": 0.35, "barrier_definition": "The bulk's HSE06 conduction edge, lined up on the electrostatic potential at the slab's middle atoms, less the slab's r²SCAN+rVV10 Fermi level. The range is the span of those atoms' line-ups. That span is between single sites of a thin, relaxed slab, and isn't the mean's error. In 173 test designs the innermost atoms alone moved the mean by at most about 0.25 eV.", "crystals": ["Sb is indexed in R-3m, with a = 4.328 Å, c = 11.344 Å, as DFT relaxed it. It started from the Crystallography Open Database's entry 9009655, which PET-MAD relaxed first."], "structure_relaxed_by_PET_MAD": {"cell_angstrom": [[4.409, 0.0, 0.0], [0.0, 31.176, 0.0], [0.0, 0.0, 30.073]], "elements": ["K", "K", "K", "K", "K", "Cl", "Cl", "Cl", "Cl", "Cl", "K", "K", "K", "K", "K", "Cl", "Cl", "Cl", "Cl", "Cl", "K", "K", "K", "K", "K", "Cl", "Cl", "Cl", "Cl", "Cl", "K", "K", "K", "K", "K", "Cl", "Cl", "Cl", "Cl", "Cl", "Sb", "Sb", "Sb", "Sb", "Sb", "Sb", "Sb", "Sb", "Sb", "Sb", "Sb", "Sb", "Sb", "Sb", "Sb", "Sb", "Sb", "Sb", "Sb", "Sb", "Sb", "Sb", "Sb", "Sb", "Sb", "Sb", "Sb", "Sb", "Sb", "Sb", "Sb", "Sb", "Sb", "Sb", "Sb", "Sb", "Sb", "Sb", "Sb", "Sb", "Sb", "Sb", "Sb", "Sb", "Sb", "Sb", "Sb", "Sb"], "positions_angstrom": [[2.203, 3.114, 5.544], [2.203, 9.35, 5.544], [2.203, 15.585, 5.544], [2.203, 21.82, 5.544], [2.203, 28.055, 5.544], [2.207, 31.172, 5.5], [2.207, 6.231, 5.5], [2.207, 12.466, 5.5], [2.207, 18.702, 5.5], [2.207, 24.937, 5.5], [0.0, 0.0, 7.645], [0.0, 6.235, 7.645], [0.0, 12.47, 7.645], [0.0, 18.706, 7.645], [0.0, 24.941, 7.645], [0.0, 3.118, 7.645], [0.0, 9.353, 7.645], [0.0, 15.588, 7.645], [0.0, 21.823, 7.645], [0.0, 28.058, 7.645], [2.157, 3.116, 9.924], [2.196, 9.348, 9.97], [2.232, 15.583, 9.954], [2.234, 21.828, 9.947], [2.187, 28.057, 9.968], [2.204, -0.005, 9.913], [2.203, 6.237, 9.918], [2.207, 12.468, 9.954], [2.204, 18.706, 9.88], [2.206, 24.943, 9.945], [0.006, -0.002, 12.02], [0.007, 6.221, 12.036], [0.003, 12.477, 12.075], [-0.007, 18.711, 11.96], [0.0, 24.941, 12.066], [4.322, 3.113, 12.042], [4.391, 9.329, 12.119], [4.461, 15.61, 12.097], [4.463, 21.808, 12.086], [4.375, 28.067, 12.119], [3.056, 14.714, 15.518], [5.274, 42.079, 15.504], [3.053, 22.574, 15.498], [5.272, 18.669, 15.566], [3.056, 30.382, 15.521], [5.274, 26.405, 15.536], [3.051, 38.131, 15.534], [5.286, 34.22, 15.52], [5.263, 13.454, 17.012], [3.072, 40.747, 16.929], [5.255, 21.272, 16.962], [3.065, 17.322, 16.968], [5.261, 29.034, 16.931], [3.066, 25.126, 17.01], [5.264, 36.823, 16.982], [3.08, 32.939, 17.004], [5.264, 16.012, 19.282], [3.059, 12.115, 19.282], [5.264, 23.806, 19.282], [3.059, 19.909, 19.282], [5.264, 31.6, 19.282], [3.059, 27.703, 19.282], [5.264, 39.394, 19.282], [3.059, 35.497, 19.282], [3.059, 14.713, 20.792], [5.264, 41.992, 20.792], [3.059, 22.507, 20.792], [5.264, 18.61, 20.792], [3.059, 30.301, 20.792], [5.264, 26.404, 20.792], [3.059, 38.095, 20.792], [5.264, 34.198, 20.792], [5.264, 13.414, 23.063], [3.059, 40.693, 23.063], [5.264, 21.208, 23.063], [3.059, 17.311, 23.063], [5.264, 29.002, 23.063], [3.059, 25.105, 23.063], [5.264, 36.796, 23.063], [3.059, 32.899, 23.063], [5.264, 16.012, 24.574], [3.059, 12.115, 24.574], [5.264, 23.806, 24.574], [3.059, 19.909, 24.574], [5.264, 31.6, 24.574], [3.059, 27.703, 24.574], [5.264, 39.394, 24.574], [3.059, 35.497, 24.574]]}, "structure_relaxed_by_DFT": {"cell_angstrom": [[4.409, 0.0, 0.0], [0.0, 31.176, 0.0], [0.0, 0.0, 30.073]], "elements": ["K", "K", "K", "K", "K", "Cl", "Cl", "Cl", "Cl", "Cl", "K", "K", "K", "K", "K", "Cl", "Cl", "Cl", "Cl", "Cl", "K", "K", "K", "K", "K", "Cl", "Cl", "Cl", "Cl", "Cl", "K", "K", "K", "K", "K", "Cl", "Cl", "Cl", "Cl", "Cl", "Sb", "Sb", "Sb", "Sb", "Sb", "Sb", "Sb", "Sb", "Sb", "Sb", "Sb", "Sb", "Sb", "Sb", "Sb", "Sb", "Sb", "Sb", "Sb", "Sb", "Sb", "Sb", "Sb", "Sb", "Sb", "Sb", "Sb", "Sb", "Sb", "Sb", "Sb", "Sb", "Sb", "Sb", "Sb", "Sb", "Sb", "Sb", "Sb", "Sb", "Sb", "Sb", "Sb", "Sb", "Sb", "Sb", "Sb", "Sb"], "positions_angstrom": [[2.203, 3.114, 5.544], [2.203, 9.35, 5.544], [2.203, 15.585, 5.544], [2.203, 21.82, 5.544], [2.203, 28.055, 5.544], [2.207, 31.172, 5.5], [2.207, 6.231, 5.5], [2.207, 12.466, 5.5], [2.207, 18.702, 5.5], [2.207, 24.937, 5.5], [0.0, 0.0, 7.645], [0.0, 6.235, 7.645], [0.0, 12.47, 7.645], [0.0, 18.706, 7.645], [0.0, 24.941, 7.645], [0.0, 3.118, 7.645], [0.0, 9.353, 7.645], [0.0, 15.588, 7.645], [0.0, 21.823, 7.645], [0.0, 28.058, 7.645], [2.143, 3.119, 9.887], [2.189, 9.35, 9.953], [2.256, 15.587, 9.937], [2.249, 21.828, 9.924], [2.177, 28.061, 9.955], [2.223, 0.0, 9.903], [2.232, 6.236, 9.904], [2.199, 12.474, 9.935], [2.178, 18.705, 9.866], [2.185, 24.94, 9.93], [0.04, 0.002, 12.001], [0.054, 6.231, 12.007], [-0.011, 12.483, 12.039], [-0.051, 18.708, 11.934], [-0.034, 24.936, 12.034], [4.294, 3.12, 11.995], [4.379, 9.334, 12.097], [4.508, 15.614, 12.089], [4.496, 21.804, 12.064], [4.36, 28.073, 12.102], [3.047, 14.737, 15.285], [5.292, 42.075, 15.31], [3.05, 22.576, 15.278], [5.304, 18.681, 15.371], [3.05, 30.378, 15.332], [5.3, 26.439, 15.327], [3.042, 38.154, 15.333], [5.305, 34.231, 15.305], [5.258, 13.476, 16.807], [3.084, 40.767, 16.763], [5.257, 21.3, 16.778], [3.092, 17.336, 16.782], [5.26, 29.05, 16.762], [3.086, 25.144, 16.813], [5.257, 36.837, 16.791], [3.096, 32.958, 16.816], [5.275, 16.005, 19.028], [3.071, 12.108, 19.028], [5.275, 23.799, 19.028], [3.071, 19.902, 19.028], [5.275, 31.593, 19.028], [3.071, 27.696, 19.028], [5.275, 39.387, 19.028], [3.071, 35.49, 19.028], [3.071, 14.706, 20.538], [5.275, 41.985, 20.538], [3.071, 22.5, 20.538], [5.275, 18.603, 20.538], [3.071, 30.294, 20.538], [5.275, 26.397, 20.538], [3.071, 38.088, 20.538], [5.275, 34.191, 20.538], [5.275, 13.407, 22.81], [3.071, 40.686, 22.81], [5.275, 21.201, 22.81], [3.071, 17.304, 22.81], [5.275, 28.995, 22.81], [3.071, 25.098, 22.81], [5.275, 36.789, 22.81], [3.071, 32.892, 22.81], [5.275, 16.005, 24.32], [3.071, 12.108, 24.32], [5.275, 23.799, 24.32], [3.071, 19.902, 24.32], [5.275, 31.593, 24.32], [3.071, 27.696, 24.32], [5.275, 39.387, 24.32], [3.071, 35.49, 24.32]]}, "notes_on_the_results": {"warnings": ["To fit the cell, the film's area is enlarged by over 5%. The metal's surface energy is that strained film's. The comparison with measurements used unstrained ones, so it doesn't test this one.", "The work to part, the contact angle and any cap on the work of adhesion are the strained film's too. A thick film or a drop would shed the strain, and its values would need a less strained cell."]}, "run_times": ["search of a film's placings with PET-MAD (88 atoms): 34 s on 16 vCPUs (Intel Xeon).", "r²SCAN+rVV10 relaxation of a slab, 5 runs (40 to 88 atoms): 22 to 167 s each on 16 vCPUs (AMD EPYC, Intel Xeon).", "r²SCAN+rVV10 relaxation of a joined cell (88 atoms): 157 s on 16 vCPUs (AMD EPYC).", "r²SCAN+rVV10 relaxation of a bare slab, 2 runs (40 atoms): 29 to 32 s each on 16 vCPUs (AMD EPYC).", "r²SCAN+rVV10 relaxation of a bare film in the DFT code, 2 runs (48 atoms): 33 to 48 s each on 16 vCPUs (AMD EPYC).", "r²SCAN+rVV10 single point of a crystal (2 atoms): 8 s on 16 vCPUs (Intel Xeon).", "HSE06 single point of a crystal (2 atoms): 11 s on 16 vCPUs (Intel Xeon).", "r²SCAN+rVV10 single point of a joined cell (88 atoms): 25 s on 16 vCPUs (AMD EPYC).", "r²SCAN+rVV10 relaxation of a metal's crystal and slab, 4 runs (2 to 8 atoms): 15 to 34 s each on 16 vCPUs (AMD EPYC, Intel Xeon)."]}